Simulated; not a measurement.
{"formula": "Y3RhPtIn3Ge", "space_group": "P-6", "property": "orbital make-up of the electronic states", "method": {"name": "r²SCAN, with Löwdin's projections of the states", "program": "our DFT code", "known_error": "In our tests on 61 crystals, our DFT code and VASP agreed within 0.05 eV on a centre and 1 point on a share nine times in ten, but another choice of orbitals often changes a share by 10 to 60% of itself, and typically moves a centre by 0.1 eV, or by 0.3 for an early metal's d and 0.7 for a metal's p."}, "notes": ["Our DFT code projects the states on free atoms' orbitals, made orthogonal by Löwdin's method, and our own script averages over energy, so counts and shares are approximate.", "A shell's centre is the mean energy of the middle 80% of its filled states, over all its element's atoms, and its marks are the means around their 10% and 90% points. Its count includes its share of the bonds, so a formally empty shell has one too.", "Energies are from the Fermi level, and states are counted down to −12 eV, or −17 for Y 4d, In 5s, In 5p, Ge 4s and Ge 4p. A shell may have gaps between its marks, so its centre is a mean and needn't be a level. Weight in a distant band can pull a mark far out, and the centre too.", "Densities of states are of both spins, and are converged to about 5%, except beside narrow peaks and in dips. Those at the Fermi level are averaged over about 0.1 eV, so beside a steep edge they take in its tail.", "The rest of the states lies in shells that aren't named, such as most elements' outer s, or in no orbital, as between the atoms. Most metals' empty p shells aren't projected on, so their neighbours' counts and shares take in part of that weight.", "The d shell of Y is wide enough to take in part of the neighbours' states, so its weight in the filled states and at the Fermi level can be too high.", "These states are calculated without spin–orbit coupling, which would split In 5p and Pt 5d."], "structure": {"cell": {"a": 7.447, "c": 4.086}, "sites": [["Y", "3j", 0.0057, 0.412, 0], ["Rh", "1a", 0, 0, 0], ["Pt", "1d", "1/3", "2/3", 0.5], ["In", "3k", 0.0098, 0.7566, 0.5], ["Ge", "1f", "2/3", "1/3", 0.5]], "relaxed_in": "r²SCAN", "starting_structure": "a calculated one from the Open Quantum Materials Database"}, "values": {"filled_shells": {"Y 4d": {"electrons_per_atom": 2.0, "centre_eV": -2.44, "lower_mark_eV": -6.3, "upper_mark_eV": -0.4}, "Rh 4d": {"electrons_per_atom": 8.4, "centre_eV": -2.22, "lower_mark_eV": -3.5, "upper_mark_eV": -1.1}, "Pt 5d": {"electrons_per_atom": 9.0, "centre_eV": -3.51, "lower_mark_eV": -4.3, "upper_mark_eV": -2.4}, "In 5s": {"electrons_per_atom": 1.1, "centre_eV": -6.0, "lower_mark_eV": -8.4, "upper_mark_eV": -2.1}, "In 5p": {"electrons_per_atom": 2.2, "centre_eV": -2.82, "lower_mark_eV": -6.7, "upper_mark_eV": -0.5}, "Ge 4s": {"electrons_per_atom": 1.3, "centre_eV": -8.57, "lower_mark_eV": -9.6, "upper_mark_eV": -4.4}, "Ge 4p": {"electrons_per_atom": 3.1, "centre_eV": -2.39, "lower_mark_eV": -5.5, "upper_mark_eV": -0.8}}, "states_at_the_fermi_level_per_eV_per_atom": 0.44, "mean_states_per_eV_per_atom_in_ranges_from_the_fermi_level": {"−1.5 to 0 eV": 0.59, "−0.3 to 0 eV": 0.46, "0 to 0.3 eV": 0.41, "0 to 1.5 eV": 0.45}, "shares_at_the_fermi_level_percent": {"Y 4d": 43, "In 5p": 28, "Rh 4d": 9, "Ge 4p": 5, "Pt 5d": 3, "In 5s": 2, "the rest": 10}, "states_at_the_fermi_level_per_eV_per_atom_of_its_element": {"Y 4d": 0.56, "Rh 4d": 0.35, "Pt 5d": 0.12, "In 5s": 0.028, "In 5p": 0.37, "Ge 4s": 0.008, "Ge 4p": 0.2}}, "ground_state": {"method": "r²SCAN", "program": "our DFT code", "energy_above_hull_meV_per_atom": 0, "magnetic_order": "none"}, "notes_on_the_results": {"notes": ["Within 1.5 eV of the Fermi level the density of states, per eV and atom and averaged over about 0.1 eV, is highest (0.89) at +1.20 eV. Within 1.5 eV of the Fermi level it is lowest (0.21) at +0.65 eV."]}, "run_times": {"this_property": ["Our DFT code, r²SCAN single point with density of states (9 atoms, 324 k-points, 1,600-point k-mesh for the density of states): 31 s on 16 vCPUs (AMD EPYC)."]}}